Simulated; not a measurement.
{"formula": "SrDy2CuO5", "space_group": "Pnma", "property": "magnetic ordering temperature, exchange couplings and magnons", "method": {"name": "r²SCAN+U (U = 3 eV on Cu) fit to collinear orders' energies, with a classical Monte Carlo", "program": "Our DFT code and UppASD 6.0.2", "known_error": "Our tests had too few crystals with such spins to give its error."}, "notes": ["The couplings are from the energies of collinear orders, with the relaxed crystal held. 15 runs were made, in cells of up to 72 atoms. The k-meshes have 12 to 24 points.", "Without a U, this fit gave KCuF₃ five times its measured temperature, so with spins on Cu its temperatures may be far too high.", "The Curie–Weiss temperature is much rougher than an ordering temperature, and can have the wrong sign where couplings compete.", "A coupling's neighbours are the number of such pairs that an atom of its first site has, on average.", "With the same couplings, quantum spins S would have mean-field and Curie–Weiss temperatures (S + 1)/S times as large as these classical ones.", "With a U the couplings and magnons may still be too strong. Classical spins order too low, which can hide that in the temperature.", "The remaining notes are on the crystal's structure and ground state.", "Dy is calculated as trivalent, with its 4f electrons held in the core, so their moment and levels are left out. Its PAW file is pslibrary's, regenerated with an added f projector that was set by agreement with VASP.", "In our tests on ten oxides and oxychlorides of divalent Cu, the gap in r²SCAN with a U missed measured ones by 0.4 eV on average, and was from 1.0 too narrow to 0.4 too wide.", "r²SCAN+U can choose the wrong magnetic order, or give one to a crystal that really has none."], "caution": "Some of these results are doubtful; see the notes after them.", "values": {"neel_temperature_without_4f_moments_K": null, "mean_field_temperature_without_4f_moments_K": 28, "curie_weiss_temperature_without_4f_moments_K": -30, "model_keeps_the_order": true, "magnon_bandwidth_meV": 15, "mean_spins_with_what_they_induce_μB": {"Cu": 1.0}, "chief_couplings": [{"pair": "Cu–Cu", "distance_Å": 4.98, "neighbours": 4, "spins": "half opposed", "J_meV": 0.03}, {"pair": "Cu–Cu", "distance_Å": 5.6, "neighbours": 2, "spins": "opposed", "J_meV": -0.48}, {"pair": "Cu–Cu", "distance_Å": 6.25, "neighbours": 2, "spins": "half opposed", "J_meV": -0.4}, {"pair": "Cu–Cu", "distance_Å": 7.08, "neighbours": 2, "spins": "opposed", "J_meV": -0.03}, {"pair": "Cu–Cu", "distance_Å": 8.22, "neighbours": 4, "spins": "opposed", "J_meV": -1.53}]}, "structure": {"cell": {"a": 11.999, "b": 5.602, "c": 7.083}, "sites": [["Sr", "4c", 0.0875, 0.25, 0.0817], ["Dy", "4c", 0.2123, 0.25, 0.6158], ["Dy", "4c", 0.4266, 0.25, 0.8952], ["Cu", "4c", 0.3379, 0.25, 0.2834], ["O", "4c", 0.4049, 0.25, 0.5736], ["O", "8d", 0.0665, 0.5082, 0.667], ["O", "8d", 0.2239, 0.0064, 0.3503]], "relaxed_in": "r²SCAN+U (U = 3 eV on Cu)", "starting_structure": "a measured one from the Crystallography Open Database"}, "ground_state": {"method": "r²SCAN+U", "program": "our DFT code", "energy_above_hull_meV_per_atom": 23, "magnetic_order_without_4f_moments": "antiferromagnetic"}, "notes_on_the_results": {"notes": ["They are fitted to E = −Σ J e·e over pairs of unit vectors, so a positive J favours parallel spins. There are 7 couplings, out to 8.2 Å, which take in those of longer bonds. Of the couplings, 2 are too small to tell from none, and taken as none. The fit misses the energies by 0.02 meV per spin, where those energies span 7.5 meV per spin. The 4f spins of Dy are left out, since those electrons are held in the core. So these results are for the other spins alone. In the real crystal the 4f spins couple to those, which can change the order, its temperature and its magnons, most where the other spins' own couplings are weak.", "All of one atom's couplings add up to: Cu +7.13 meV. In such a sum each counts as positive where it favours this order. In the model, parallel spins lie 7.5 meV per spin above this order, with the structure held.", "In the model this order is stable against every small turn, so no spiral, canting or other order lies lower.", "In a classical Monte Carlo (UppASD) it orders at 17 K, against 28 K in mean field. In one direction the order has next to no stiffness, so the Monte Carlo's figure depends much on the shape of the sample that was simulated, and isn't given as a value.", "The magnons are from linear spin-wave theory without anisotropy, and long waves travel at 12 km/s in the fastest direction and 1.4 in the slowest. But the long waves depend too much on distant couplings for that to be given as a value."]}, "run_times": {"this_property": ["Our DFT code, r²SCAN+U single point, 15 runs (spin-polarised): from 16 s (36 atoms, 24 k-points) to 66 s (72 atoms, 16 k-points) on 16 vCPUs (AMD EPYC), summing to 8.6 min.", "UppASD, classical Heisenberg Monte Carlo temperature scan with the model's ground state and spin waves (8 spins and 56 couplings per cell, supercells of some thousands of spins): 42 s on 16 vCPUs (AMD EPYC).", "Together these used 2.5 vCPU-hours."]}}